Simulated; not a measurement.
{"title": "the first reaction of H• near the Si–Ge dimer bond of (*Ge)₂(*GeH)SiH, on Si(100)-(2×1), with one H on each dimer atom", "sort": "an etchant's first reaction at a bond", "process": "chemical etching, by neutral molecules or atoms in a vacuum, with no ions, light or solvent", "equation": "the surface + H(g) → H (on the site's own Si49), with the surface's Ge48–Si49 parted", "notation": "A star marks an atom that is bound to the rest of the solid, a dot a dangling bond, and (g) one molecule or atom in the gas.", "surface": "Si(100)-(2×1), with one H on each dimer atom. Ge took the place of three of the Si atoms that bind the reacting atom to the solid.", "molecules": ["H, hydrogen atom"], "method": {"slab": "The slab was cut from the bulk crystal, with 7 atomic layers and an H-capped back. The lowest 2 layers and their H are held. For this record DFT relaxed all but the 32 held atoms of the slab's 80 (Ge₃Si₅₃H₂₄), in a periodic cell of 10.87 by 10.87 Å at 90° (1.18 nm²) that is 25 Å high.", "dft": "Plane-wave PAW DFT, with a cutoff of 510 eV (around which the plane waves fade out), a 2×2 mesh of k-points shifted from Γ by 0.5 and 0.5 of a step, Gaussian smearing of 0.01 eV and a dipole correction. Each gas is one molecule in a box, at the same cutoff. Structures were converged on r²SCAN+rVV10's own forces, to 0.03 eV/Å unless a doubt says otherwise, by our optimiser, in which a learned potential only chooses the next point. Each energy is then a single point with a search for lower electronic states, magnetic ones included. The values in HSE06-D3(BJ), rev-vdW-DF2 and RPBE are such single points on r²SCAN+rVV10's structures, and not those methods' own minima or saddles. RPBE has no dispersion term, so can put a state that dispersion binds, as it does a large adsorbed molecule, far too high.", "search": "Paths were searched with the potential PET-MAD (PET-MAD-S 1.6, learned from r²SCAN without spin), with D3(BJ) added. From 2 choices of reacting atoms it relaxed 80 poses with the bonds half made, tried to climb from 5 of them to saddles, and drove the bonds from 26 other starts, and found 3 paths, repeats included. The choices were of these sorts: at the reacting atom; at its neighbour. One of the lowest paths was then tried in DFT. A lower path, or another reaction altogether, may exist. Any barrier between the gas and the path's start wasn't searched for in DFT. Beside those counts, a second search from 26 new starts, with another learned potential, offered DFT no further path. Paths that begin after some other reaction were refused.", "clusters": "A value “on a cluster” is the slab's in HSE06-D3(BJ), plus the named method's less HSE06-D3(BJ)'s on H17Ge3Si6, which is cut from each structure around the reacting atoms, with H on its 12 cut bonds. A gas is its own cluster. Those runs are the DFT code's, all-electron and scalar-relativistic, with the functionals in x2c-TZVPPall with added diffuse functions, and with no counterpoise correction. CCSD(T) is on restricted Hartree–Fock orbitals, with a frozen core and frozen natural orbitals, in x2c-TZVPPall, and MP2 adds the step to x2c-QZVPPall with diffuse functions, without extrapolating. Whatever the cluster leaves out, such as most of a molecule's binding by dispersion, stays the hybrid's. As a test of the cut, the change from r²SCAN+rVV10 to HSE06-D3(BJ) in the reaction energy differs by 0.00 eV between cluster and slab, or 0% of that value.", "zero_point_terms": "They are harmonic, from the vibrations of 7 atoms at and around the reacting bonds, with all the others held.", "warnings": "The optimiser's points go through the program's interface for dynamics, which can warn of a trajectory's energy whenever the search jumps to an unrelated structure. A real change of electronic state at a given structure shows against its single point, and is then listed as a doubt."}, "known_errors": ["For five abstractions of H from silanes and germane by H or Br atoms in the gas, whose measured activation energies are 0.03 to 0.22 eV, r²SCAN+rVV10 and HSE06-D3(BJ) gave no barrier, and CCSD(T) on r²SCAN+rVV10's paths was 67% too low, so all missed our mark. The highest step of one atom's removal didn't predict the measured activation energies of eight whole etches of Si and SiO₂, and missed our mark. Three of those, all by halogens or their atoms, had a stage for which no path to a stable product was found, and the other five were off by 0.8 eV on average (about 80%).", "In a random 44 steps with a whole barrier, a harder search from another seed moved that by a mean 0.04 eV (3%), and lowered no highest saddle by over 0.05 eV, but in two it found only a barrier 0.3 or 0.5 eV (5 or 48%) higher. Of eight with a partial or stray path, it lowered one by 1.05 eV (75% of those barriers' mean). Of 11 with no barrier, it gave a saddle in one. ", "Energies are electronic ones, extrapolated to no smearing, with no zero-point, thermal or entropy terms and no spin–orbit coupling. They hold for this slab and coverage, and the slab's size wasn't varied for this case.", "Only this bond was searched, so the etchant may react more easily at another. "], "doubts": ["Semilocal DFT spreads an unpaired electron too widely, which usually lowers a radical's barriers, and can remove them.", "This is the flat monohydride, whereas a wafer that was last cleaned in HF is rougher and richer in H.", "Some of these results are doubtful; see the notes after them."], "reacting_bonds": {"mechanism_searched": "A search for the cleavage of just this bond found no path from the whole etchant and surface. So this one asked only for the radical's binding to either of its atoms, and the equation tells what followed. A further try then did find a path for that cleavage, which has a record of its own.", "how_the_search_began": "at the reacting atom", "bonds_to_form": ["Si49–H81"]}, "outcome": "No barrier was found along this path. DFT followed it downhill to the reacted state. It starts 0.07 eV below the reactants apart, with the gas's nearest atom 2.4 Å from one of the surface's.", "values": [{"quantity": "barrier from the path's start to its end", "definition": "No saddle was found, in r²SCAN+rVV10. The other methods didn't test that.", "eV": {"r²SCAN+rVV10": 0.0}}, {"quantity": "reaction energy", "definition": "The energy of the path's end less that of the reactants apart. It's negative where the step releases energy. The product is the minimum in which this path ends, and may not be the lowest.", "eV": {"r²SCAN+rVV10": -1.16, "CCSD(T) on a cluster": -1.06, "HSE06-D3(BJ)": -1.07, "rev-vdW-DF2": -1.28, "RPBE": -1.07, "ωB97M-V on a cluster": -1.17}, "agreement": "The slab's 3 methods with dispersion agree on the sign, and span 0.21 eV, or 18% of r²SCAN+rVV10's value. RPBE, without dispersion, has the same sign as r²SCAN+rVV10.", "zero_point_term_to_add_eV": {"r²SCAN+rVV10": 0.2}}], "states": {"about": "All of these are r²SCAN+rVV10's, unless a key names another method. An atom's number is its place in the cell, and a bonded neighbour is any atom within about 1.3 times the sum of the covalent radii, which at a saddle can be a mere contact. Energies count from the surface before the step, with any arriving gas far away. Stiff vibrations are the harmonic ones above 1300 cm⁻¹, of the atoms around the reacting bonds alone. Bader's charges are left out where their basins were doubtful, and on a slab with covalent bonds between like atoms, where their signs can mislead. Löwdin's are on another scale, and are too positive by the electrons that their orbitals miss, as their mean shows. Atoms' moments are Hirshfeld's. A slab's gap and edges are those of the whole thin slab at its k-points, surface states and underside included, so they aren't the material's own. Those points omit Γ, so they can overstate even the slab's gap, and serve only to compare states. The dipole is the whole cell's, and is positive where its positive end is on top.", "in_order": [{"state": "the surface before the step", "is": "a minimum", "stiff_vibrations_per_cm": [2065, 2163], "bonded_neighbours_Å": {"Si49": "H73 1.49, Ge48 2.38, Ge41 2.38, Ge52 2.44"}, "loewdin_charges_e": {"Si49": 0.23, "mean of all atoms": 0.04}, "gap_eV": {"r²SCAN+rVV10": 1.69, "HSE06-D3(BJ)": 2.12}, "band_edges_from_the_vacuum_eV": {"r²SCAN+rVV10": {"highest_filled": -5.19, "lowest_empty": -3.5}, "HSE06-D3(BJ)": {"highest_filled": -5.43, "lowest_empty": -3.31}}, "dipole_e_Å": 0.04}, {"state": "the arriving gas", "is": "an atom of H", "bonded_neighbours_Å": {"H81": "none"}, "loewdin_charges_e": {"H81": 0.0, "mean of all atoms": 0.0}, "moments_muB": {"molecule": 1.0, "H81": 1.0}}, {"state": "the path's start", "is": "no minimum, but the point from which DFT's free relaxation began, as the potential's search placed it", "energy_eV": -0.07, "lengths_Å": {"Si49–H81": 3.35}}, {"state": "the path's end", "is": "a minimum", "energy_eV": -1.16, "lengths_Å": {"Si49–H81": 1.5}, "stiff_vibrations_per_cm": [2057, 2125, 2179], "bonded_neighbours_Å": {"Si49": "H73 1.49, H81 1.50, Ge52 2.42, Ge41 2.43", "H81": "Si49 1.50"}, "loewdin_charges_e": {"Si49": 0.31, "H81": -0.07, "mean of all atoms": 0.04}, "moments_muB": {"cell": 1.0, "Ge48": 0.46}, "gap_eV": {"r²SCAN+rVV10": 0.7, "HSE06-D3(BJ)": 1.04}, "dipole_e_Å": 0.02, "other_bonds_since_the_reactants": "Ge48–Si49 parted"}]}, "structures": {"about": "Positions in Å of the reacting groups and the atoms that hold them, with the vacuum along +z. The minima and saddles are r²SCAN+rVV10's. The slab is periodic in its plane, so two bonded atoms may be printed a cell apart.", "the path's start": "Ge41 4.15 6.74 13.76; Ge48 1.41 4.00 13.76; Si49 3.22 4.93 15.01; Ge52 4.95 3.20 15.00; H73 2.84 5.31 16.40; H81 4.58 5.71 17.97", "the path's end": "Ge41 4.14 6.68 13.83; Ge48 1.36 3.99 13.66; Si49 3.76 5.07 15.60; Ge52 5.07 3.11 15.05; H73 2.41 4.84 16.17; H81 4.55 5.66 16.72"}, "notes_on_the_results": {"doubts": ["By the path's end, Ge48–Si49 parted too. The search didn't ask for that, and the energies include it."]}, "run_times": ["r²SCAN+rVV10 relaxation, with the learned potential PET-MAD choosing the steps, 5 runs (80 to 81 atoms): 27 to 341 s each on 16 vCPUs (AMD EPYC, Intel Xeon).", "r²SCAN+rVV10 single point, with a search for lower electronic states, 9 runs (80 to 81 atoms): 71 to 181 s each on 16 vCPUs (AMD EPYC, Intel Xeon).", "search for the step's paths with the learned potential PET-MAD and D3(BJ), 2 runs (81 atoms): 383 to 474 s each on 16 vCPUs (AMD EPYC, Intel Xeon).", "starts for a second search with the learned potential PET-MAD and D3(BJ), 2 runs (81 atoms): 109 to 164 s each on 8 vCPUs (AMD EPYC).", "searches for saddles and their ends with a learned potential, and not DFT, 2 runs (81 atoms): 20 to 46 s each on one shared H100.", "r²SCAN+rVV10 relaxation of a molecule in the DFT code, with the learned potential PET-MAD choosing the steps (1 atoms): 36 s on 8 vCPUs (AMD EPYC).", "r²SCAN+rVV10 single point of a molecule in the DFT code, with a search for lower electronic states (1 atoms): 39 s on 8 vCPUs (AMD EPYC).", "r²SCAN+rVV10 search for saddles and their ends in the DFT code, with the learned potential PET-MAD choosing the steps, 2 runs (81 atoms): 309 to 1,485 s each on 16 vCPUs (AMD EPYC, Intel Xeon).", "search for the lowest product with the learned potential PET-MAD and D3(BJ) (81 atoms): 189 s on 16 vCPUs (AMD EPYC).", "rev-vdW-DF2 single point of a molecule in the DFT code, with a search for lower electronic states (1 atoms): 11 s on 8 vCPUs (AMD EPYC).", "RPBE single point of a molecule in the DFT code, with a search for lower electronic states (1 atoms): 8 s on 8 vCPUs (AMD EPYC).", "HSE06-D3(BJ) single point of a molecule in the DFT code, with a search for lower electronic states (1 atoms): 8 s on 8 vCPUs (AMD EPYC).", "rev-vdW-DF2 single point, with a search for lower electronic states, 4 runs (80 to 81 atoms): 41 to 73 s each on 16 vCPUs (AMD EPYC, Intel Xeon).", "RPBE single point, with a search for lower electronic states, 4 runs (80 to 81 atoms): 43 to 59 s each on 16 vCPUs (AMD EPYC, Intel Xeon).", "HSE06-D3(BJ) single point, with a search for lower electronic states, 3 runs (80 to 81 atoms): 12 s each on one H200.", "r²SCAN+rVV10 force constants by finite differences in the DFT code, 5 runs (80 to 81 atoms): 191 to 1,294 s each on 16 vCPUs (AMD EPYC, Intel Xeon).", "r²SCAN+rVV10 force constants by finite differences in the DFT code (1 atoms): 29 s on 8 vCPUs (AMD EPYC).", "single points of a molecule or a capped cluster in HSE06-D3(BJ), ωB97M-V, r²SCAN+rVV10, in a triple-zeta basis, in the DFT code, 5 runs (1 to 26 atoms): 4 to 103 s each on 8 vCPUs (AMD EPYC, Intel Xeon).", "CCSD(T) of a molecule or a capped cluster in a triple-zeta basis, with MP2 in a quadruple-zeta one, in the DFT code, 4 runs (23 to 26 atoms): 108 to 514 s each on 32 vCPUs (AMD EPYC, Intel Xeon).", "CCSD(T) of a molecule or a capped cluster in a triple-zeta basis, with MP2 in a quadruple-zeta one, in the DFT code (1 atoms): 3 s on 8 vCPUs (AMD EPYC).", "search for open lines to the bond with the learned potential PET-MAD and D3(BJ) (81 atoms): 159 s on 16 vCPUs (Intel Xeon).", "r²SCAN+rVV10 search for a direct attack in the DFT code, with the learned potential PET-MAD choosing the steps, 5 runs (81 atoms): 375 to 791 s each on 16 vCPUs (AMD EPYC, Intel Xeon).", "first guesses at the step's saddles with the learned potential PET-MAD and D3(BJ) (81 atoms): 186 s on 16 vCPUs (AMD EPYC).", "relaxations with a learned potential, and not DFT (81 atoms): 10 s on one shared H100.", "checks of the proposed structures with the learned potential PET-MAD and D3(BJ) (81 atoms): 15 s on 8 vCPUs (AMD EPYC).", "search for an intact product with the learned potential PET-MAD and D3(BJ) (81 atoms): 256 s on 16 vCPUs (AMD EPYC).", "HSE06-D3(BJ) single point, with a search for lower electronic states (81 atoms): 558 s on 16 vCPUs (Intel Xeon)."]}